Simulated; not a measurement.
{"formula": "Ba4B2ON4", "space_group": "Cmce", "property": "Seebeck coefficient against doping and temperature", "of": {"carriers": "holes"}, "method": {"name": "Boltzmann equation at a constant relaxation time, on r²SCAN's bands with spin–orbit coupling", "program": "The DFT code and BoltzTraP2 26.3.1"}, "notes": ["BoltzTraP2 interpolated the bands from 117 k-points that symmetry leaves distinct, and misses further points near the edges by about 3 meV.", "Each mass is that of one parabolic band with as many holes and the same conductivity or Seebeck coefficient.", "While one sign of carrier conducts, the coefficient depends on how the relaxation time changes with energy, and not on its length. The second set of values has scattering in proportion to the density of states, which in doped crystals missed measurements by more, nearly always falling short, and sometimes had the wrong sign.", "The highest power factor is sought among the dopings of 10¹⁷ to 10²¹ per cm³ that give the coefficient the carriers' own sign, and leave the Fermi level within 0.5 eV of the gap.", "Doping only moves the Fermi level in the static crystal's bands, which is crude at 10²¹ per cm³. Phonon drag and polarons are left out, and whether the crystal can be so doped or so heated isn't calculated.", "The remaining notes are on the crystal's structure and ground state.", "The gap in r²SCAN is typically 20 to 30% too narrow, by our tests."], "caution": "Some of these results are doubtful; see the notes after them.", "values": {"net_doping_per_cm3": [1e+18, 1e+19, 1e+20, 1e+21], "seebeck_coefficient_microvolt_per_K": {"300 K": [661, 462, 264, 75], "600 K": [720, 522, 324, 131], "900 K": [763, 565, 367, 173]}, "seebeck_coefficient_with_scattering_by_density_of_states_microvolt_per_K": {"300 K": [649, 451, 252, 54], "600 K": [694, 495, 296, 92], "900 K": [726, 528, 329, 128]}, "seebeck_coefficient_by_axis_microvolt_per_K": {"a": {"300 K": [691, 492, 293, 102], "600 K": [780, 582, 384, 201], "900 K": [838, 639, 441, 249]}, "b": {"300 K": [661, 462, 264, 76], "600 K": [722, 524, 326, 134], "900 K": [765, 567, 369, 175]}, "c": {"300 K": [660, 462, 263, 73], "600 K": [717, 519, 320, 126], "900 K": [759, 560, 362, 168]}}, "conductivity_over_relaxation_time_1e18_per_ohm_m_s": {"300 K": [0.017, 0.17, 1.7, 15], "600 K": [0.014, 0.14, 1.3, 11], "900 K": [0.0099, 0.099, 0.98, 8.4]}, "conductivity_over_relaxation_time_by_axis_1e18_per_ohm_m_s": {"a": {"300 K": [0.00041, 0.0042, 0.043, 0.48], "600 K": [0.00047, 0.0047, 0.047, 0.49], "900 K": [0.00047, 0.0047, 0.047, 0.47]}, "b": {"300 K": [0.025, 0.25, 2.4, 22], "600 K": [0.02, 0.2, 2.0, 17], "900 K": [0.015, 0.15, 1.5, 13]}, "c": {"300 K": [0.025, 0.25, 2.5, 22], "600 K": [0.02, 0.2, 2.0, 17], "900 K": [0.015, 0.15, 1.4, 12]}}, "fermi_level_below_the_valence_band_top_eV": {"300 K": [-0.15, -0.09, -0.02, 0.08], "600 K": [-0.34, -0.22, -0.1, 0.05], "900 K": [-0.56, -0.38, -0.2, 0.0]}, "conductivity_mass_in_electron_masses": {"300 K": [1.7, 1.7, 1.7, 1.9], "600 K": [2.1, 2.1, 2.1, 2.5], "900 K": [2.8, 2.8, 2.9, 3.3]}, "seebeck_mass_in_electron_masses": {"300 K": [3.7, 3.6, 3.5, 2.6], "600 K": [2.9, 2.9, 2.9, 2.5], "900 K": [2.7, 2.7, 2.7, 2.5]}, "highest_power_factor_over_relaxation_time_1e10_W_per_m_K2_s": {"300 K": 14, "600 K": 22, "900 K": 25}, "doping_at_that_power_factor_per_cm3": {"300 K": 3e+20, "600 K": 5e+20, "900 K": 8e+20}, "seebeck_coefficient_at_that_power_factor_microvolt_per_K": {"300 K": 175, "600 K": 184, "900 K": 188}, "gap_of_these_bands_eV": 3.24}, "structure": {"cell": {"a": 15.813, "b": 7.295, "c": 7.323}, "sites": [["Ba", "8d", 0.1741, 0, 0], ["Ba", "8f", 0, 0.1936, 0.3065], ["B", "8d", 0.3623, 0, 0], ["O", "4a", 0, 0, 0], ["N", "16g", 0.1342, 0.13, 0.6289]], "relaxed_in": "r²SCAN", "starting_structure": "a measured one from the Crystallography Open Database"}, "ground_state": {"method": "r²SCAN", "program": "dft", "energy_above_hull_meV_per_atom": 0, "magnetic_order": "none"}, "notes_on_the_results": {"notes": ["The bands have a gap of 3.24 eV, against a gap of 3.24 eV without spin–orbit coupling.", "Within 0.3 eV of their top, the valence bands have maxima at the zone-boundary point k = (0.5, 0.5, 0.5) (one valley, shared by 2 bands), at Γ (one valley, 0.18 eV lower) and at a point near k = (0.02, 0.38, 0.38) (4 valleys, 0.18 eV lower). Here k is in the reciprocal axes of the conventional cell. Valleys with a barrier of under 15 meV between them count as one.", "The values without an axis are for grains of all orientations side by side. It can conduct under 5% as well along a as it does at best, so the coefficient there is of little use."], "on_the_method": {"known_error": "In our only tests with gaps over 1 eV in r²SCAN, on three oxides and TiCoSb, whose gaps reach 2.2 eV, it fell short of all 14 measured coefficients, typically by a third."}}, "run_times": {"this_property": ["r²SCAN+SOC single point with band energies, 3 runs (22 atoms, 36 k-points): from 17 s (bands at 7 k-points) to 2.0 min (bands at 126 k-points) on 16 vCPUs (AMD EPYC), summing to 2.7 min.", "BoltzTraP2, band interpolation and Boltzmann transport (22 atoms, 19 bands, 117 irreducible k-points): 5 s on 4 vCPUs (AMD EPYC).", "BoltzTraP2, band interpolation and search for valleys (22 atoms, 19 bands, 117 irreducible k-points): 3 s on 4 vCPUs (AMD EPYC).", "Together these used 43 vCPU-minutes."]}}